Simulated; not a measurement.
{"formula": "LiTl3Mn2Cl8", "space_group": "P-3m1", "property": "relaxed structure and formation energy", "method": {"name": "r²SCAN+U+rVV10 (U = 1.7 eV on Mn)", "program": "our DFT code", "known_error": "On oxides and halides with a U in our tests, it missed measured formation enthalpies by 0.03 eV per atom and volumes by 2% on average. Its competing phases and elements may have used any of our builds. Put on one zero, their energies agreed within 0.13 meV per atom in nine of ten, but about one magnetic run in fifty ended in another state."}, "notes": ["A learned potential took the relaxation's first steps, and DFT finished it. No distortion of lower symmetry was looked for, except any that an order of spins or orbitals brings, so the crystal may be unstable against one.", "The values with spin–orbit coupling rest on a further run, with no atom moved and the spins started along c. All the others leave it out. In our tests on six compounds, our DFT code and VASP differed by 0.01 eV per atom on average in the coupling's effect on the formation energy.", "The hull is built from a list of measured and predicted phases of these elements, in the same method. Most of those were relaxed by a learned potential and then loosely by DFT, which in a few left the potential's cell as it was.", "The energies of the metals with a U, and of O₂, F₂ and Cl₂, each have a shift that is fitted to measured formation enthalpies.", "A label such as Tl1 counts that element's sites, in the structure's order.", "The formation energy is relative to bcc Li, hcp Tl, Mn's fitted energy and Cl₂'s fitted energy.", "Our list of phases has no other structure of this formula, so none was compared.", "Its gap is called direct or indirect in the zone of the magnetic cell, which is twice as large as the crystal's primitive cell and folds its bands.", "In our tests on five chlorides and bromides, the gap in r²SCAN with a U was up to 1.5 eV too narrow.", "With spin–orbit coupling a gap in r²SCAN+U+rVV10 is usually too narrow, so it needn't be nearer the real one than the gap without.", "r²SCAN+U+rVV10 can choose the wrong magnetic order, or give one to a crystal that really has none."], "values": {"formation_energy_eV_per_atom": -1.439, "energy_above_hull_meV_per_atom": 79, "band_gap_eV": 4.12, "gap_is_direct": false, "least_direct_gap_eV": 4.13, "density_g_per_cm3": 4.43, "volume_Å3_per_atom": 27.12, "magnetic_order": "antiferromagnetic", "kind_of_order_is_decided_in_this_method": true, "net_moment_μB_per_formula_unit": 0.0, "formation_energy_with_spin_orbit_eV_per_atom": -1.398, "band_gap_with_spin_orbit_eV": 3.69, "dimensions_of_bonding": 3, "is_polar": false, "nearest_neighbours_Å": {"Mn–Cl": 2.3, "Li–Cl": 2.53, "Tl–Cl": 2.97}, "neighbours": {"Li": "6 Cl at 2.53 Å [LiCl₆ octahedron, angles 83 to 97°]", "Tl1": "12 Cl (6 at 3.43 and 6 at 4.08 Å)", "Tl2": "4 Cl (1 at 2.97 and 3 at 3.36 Å) [TlCl₄, with angles of 66 and 141°; 6 more Cl at 3.56 Å]", "Mn": "4 Cl (1 at 2.30 and 3 at 2.36 Å) [MnCl₄ tetrahedron, angles 102 to 116°]", "Cl1": "1 Mn at 2.30 Å and 4 Tl (1 at 2.97 and 3 at 4.08 Å)", "Cl2": "1 Mn at 2.36 Å, 1 Li at 2.53 Å and 2 Tl at 3.36 and 3.43 Å"}, "shortest_distances_of_other_pairs_Å": {"Tl–Mn": 3.66}, "lowest_mixture_of_other_formulas": [{"formula": "TlMnCl3", "space_group": "Pnma", "share_of_atoms": 0.714, "formation_energy_eV_per_atom": -1.48, "structure_is_from": "the Materials Project"}, {"formula": "LiCl", "space_group": "Fm-3m", "share_of_atoms": 0.143, "formation_energy_eV_per_atom": -2.07, "structure_is_from": "the Materials Project"}, {"formula": "TlCl", "space_group": "Pm-3m", "share_of_atoms": 0.143, "formation_energy_eV_per_atom": -1.158, "structure_is_from": "the Materials Project"}], "energy_above_that_mixture_meV_per_atom": 79}, "structure": {"cell": {"a": 7.008, "c": 8.929}, "sites": [["Li", "1a", 0, 0, 0], ["Tl", "1b", 0, 0, 0.5], ["Tl", "2d", "1/3", "2/3", 0.11], ["Mn", "2d", "1/3", "2/3", 0.7002], ["Cl", "2d", "1/3", "2/3", 0.4422], ["Cl", "6i", 0.1594, 0.8406, 0.8178]], "relaxed_in": "r²SCAN+U+rVV10 (U = 1.7 eV on Mn)", "before_relaxation": {"source": "a calculated one from the Alexandria database", "space_group": "P-3m1", "cell": {"a": 7.217, "c": 9.009}, "sites": [["Li", "1a", 0, 0, 0], ["Tl", "1b", 0, 0, 0.5], ["Tl", "2d", "1/3", "2/3", 0.1233], ["Mn", "2d", "1/3", "2/3", 0.7114], ["Cl", "2d", "1/3", "2/3", 0.4564], ["Cl", "6i", 0.1612, 0.8388, 0.8182]]}}, "notes_on_the_results": {"notes": ["Through its 6 Cl, Li shares faces with 2 Tl, and corners with 6 Tl and 6 Mn. Through its 12 Cl, Tl1 shares faces with 2 Li, edges with 6 Tl and 6 Mn, and corners with 12 Tl. Through its 4 Cl, Tl2 shares a face with 1 Mn, and corners with 3 Li, 6 Tl (Tl–Cl–Tl 97 to 175°) and 1 Mn. Through its 4 Cl, Mn shares a face with 1 Tl, edges with 3 Tl, and corners with 3 Li and 1 Tl.", "Occupations of the d shells' natural orbitals, out of 1 for each spin, with U = 1.7 eV on Mn: Mn, majority 1.00 × 2, 0.99 × 3 and minority 0.08 × 3, 0.04 × 2."]}, "run_times": {"relaxation_and_ground_state": ["The learned potential PET-OMat, first guess at the structure, which DFT may not use (14 atoms): 12 s on 4 vCPUs (AMD EPYC).", "Our DFT code, r²SCAN+U+rVV10 single point, 4 runs (14 atoms, spin-polarised): from 11 s (36 k-points, light settings) to 15 s (36 k-points) on 4 vCPUs (Intel Xeon), summing to 54 s.", "Our DFT code, r²SCAN+U+rVV10 single point, 6 runs (28 atoms, spin-polarised, light settings): from 7 s to 18 s (both of those: 24 k-points) on 16 vCPUs (Intel Xeon), summing to 70 s.", "Our DFT code, r²SCAN+U+rVV10 relaxation, 4 runs (spin-polarised): from 7 s (14 atoms, 36 k-points, 7 steps) to 56 s (28 atoms, 72 k-points, 2 steps) on 16 vCPUs, summing to 94 s.", "Our DFT code, r²SCAN+U+rVV10 single point with band energies, 3 runs (28 atoms, spin-polarised): from 18 s (12 k-points, bands at 12 k-points) to 2.2 min (72 k-points, bands at 60 k-points) on 16 vCPUs (Intel Xeon), summing to 3.9 min.", "Our DFT code, r²SCAN+U+rVV10+SOC single point with band energies, 2 runs (28 atoms, 12 k-points): 64 s (bands at 12 k-points) and 2.4 min (with a search for the band edges over many further k-points) on 16 vCPUs (Intel Xeon).", "Together these used 2.7 vCPU-hours."]}}